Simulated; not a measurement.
{"formula": "Rb2GeS3", "space_group": "C2/m", "property": "point defect", "of": {"defect": "S vacancy", "site": ["S", "4i", 0.3873, 0, 0.5949]}, "method": {"name": "DD-RSH-CAM supercell at one k-point, with the atoms held where r²SCAN+rVV10 left them after a search in PBEsol, and corrected for its size", "program": "VASP 6.6.1, with our DFT code for the band gap and the permittivities, and pydefect 0.10.1 for the correction", "known_error": "Seven anion vacancies' levels were 0.2 eV from measured ones on average."}, "notes": ["The remaining notes are on the crystal's structure and ground state.", "The gap in r²SCAN+rVV10 is typically 20 to 30% too narrow, by our tests."], "caution": "Some of these results are doubtful; see the notes after them.", "values": {"host_band_gap_eV": 4.78, "stable_charges": [2, 1, 0], "further_charges_may_be_stable": true, "transition_levels": [{"charges": "+2/+1", "above_valence_band_eV": 1.38, "below_conduction_band_eV": 3.4}, {"charges": "+1/0", "above_valence_band_eV": 1.91, "below_conduction_band_eV": 2.87}]}, "structure": {"cell": {"a": 13.328, "b": 6.864, "c": 9.581, "beta": 124.89}, "sites": [["Rb", "4i", 0.082, 0, 0.3626], ["Rb", "4i", 0.3059, 0, 0.1844], ["Ge", "4i", 0.3804, 0, 0.8144], ["S", "4g", 0, 0.2552, 0], ["S", "4i", 0.2035, 0, 0.7739], ["S", "4i", 0.3873, 0, 0.5949]], "relaxed_in": "r²SCAN+rVV10", "starting_structure": "a measured one from the Crystallography Open Database"}, "ground_state": {"method": "r²SCAN+rVV10", "program": "our DFT code", "energy_above_hull_meV_per_atom": 0, "magnetic_order": "none"}, "notes_on_the_results": {"notes": ["Charges from +2 to 0 were calculated, in a supercell of 48 atoms whose images lie 11.8 Å apart. There, at one mean-value k-point, away from Γ, VASP relaxed seven defect structures with PBEsol, and then, with r²SCAN+rVV10, the best at each charge that the defect held. A relaxation stops, often at its first step in the second functional, once it is predicted to gain under 4 meV more in the first or 8 meV in the second, and that gain is counted. One that runs out of steps may have up to 50 meV left. The size correction (after Kumagai and Oba) uses a static permittivity of 6.2 to 7.6 by axis. Of three sites it is on the one that is lowest at a charge of +2, by 0.08 and 0.32 eV in PBEsol. Its other charges were started only there, and on another site its levels may differ.", "VASP then ran DD-RSH-CAM on three of the defect's structures and on the perfect cell, with the atoms held. Those are the states that were stable in r²SCAN or might become so, and the hybrid hasn't tested any other charge. The valence-band top is the perfect cell's highest level, moved by r²SCAN's step from its k-point to the true top, and the gap of 4.8 eV is DD-RSH-CAM's by our DFT code. DD-RSH-CAM's share of exact exchange falls from 100% at short range to 29% at long range, which is the inverse of the crystal's electronic permittivity, and is half way between at 0.4 Å.", "As the Fermi level rises through the gap, the defect's charge seems to go from +2 to +1, then 0. (+2/+1) lies 1.38 eV above the valence-band top and 3.40 eV below the conduction-band bottom. (+1/0) lies 1.91 eV above the valence-band top and 2.87 eV below the conduction-band bottom. No negative state was found to be stable in the gap.", "Counting from the valence-band top, the study from r²SCAN+rVV10's energies, in HSE06's gap of 3.4 eV, has (+2/+1) at 0.39 eV; (+1/0) at 0.98 eV. That puts (+2/+1) 3.00 eV and (+1/0) 2.41 eV below HSE06's conduction-band bottom.", "At a charge of +2, its nearest Ge (at first 2.16 Å away) moves about 0.7 Å outwards. At a charge of +1, with one unpaired electron and 68% of the atoms' spin on one Ge and one S, its nearest Ge (at first 2.16 Å away) moves about 0.05 Å outwards. At a charge of 0, its nearest Ge (at first 2.16 Å away) moves about 0.35 Å inwards.", "No run was made at a negative charge, since the search stops where PBEsol shows no level of the defect's own for more electrons, so such a state isn't ruled out.", "The study in r²SCAN has these doubts, which the hybrid hasn't tested. A separate search, for the crystal's doping limits, found this defect lower, with a formation energy at the valence-band top of 7.18 eV at a charge of −2, though perhaps on another site. So a stable charge or a level may be missing or wrong here.", "In the study in r²SCAN, the last hole at a charge of +2 is bound hardly more deeply, if at all, than one that traps itself in the perfect crystal, which gains 0.33 eV with its self-interaction avoided. So it may belong or pass to the host, and that charge may not be stable.", "The remaining notes are on the crystal's structure and ground state.", "Learned potentials relaxed some other structures of this formula and put them higher, and DFT didn't calculate them, so one may still be lower."]}, "run_times": {"this_property": ["Our DFT code, r²SCAN DFPT permittivity and Born charges with their ground state (12 atoms, 45 k-points, further k-points of its own for the field's response): 94 s on 4 vCPUs (Intel Xeon Platinum 8488C).", "Our DFT code, RPA@r²SCAN dielectric matrix at one q-point with its ground state (12 atoms, 3 k-points, 1,500 empty bands, 150 eV screening cutoff): 66 s on 16 vCPUs (Intel Xeon).", "Our DFT code, DD-RSH-CAM single point (12 atoms, 30 k-points): 1.8 min on 16 vCPUs (Intel Xeon).", "Our DFT code, DD-RSH-CAM's screened stand-in single point with band energies (12 atoms, 30 k-points, bands at 2 k-points): 2.8 min on 16 vCPUs (Intel Xeon).", "Our DFT code, r²SCAN single point, 2 runs (12 atoms): 7 s (30 k-points) and 13 s (108 k-points) on 4 vCPUs (AMD EPYC).", "Our DFT code, r²SCAN single point with band energies (12 atoms, 30 k-points, bands at 69 k-points): 7 s on 16 vCPUs (AMD EPYC).", "Our DFT code, r²SCAN single point with band energies (12 atoms, 30 k-points, bands at 11 k-points): 9 s on 4 vCPUs (AMD EPYC).", "Our DFT code, HSE06 single point with band energies (12 atoms, 30 k-points, bands at 2 k-points): 1.7 min on 16 vCPUs (Intel Xeon).", "Our DFT code, r²SCAN single point with band energies (12 atoms, 60 k-points, bands at 4 k-points): 12 s on 4 vCPUs (Intel Xeon).", "Our DFT code, r²SCAN DFPT Γ-point phonons, permittivity and Born charges with their ground state (12 atoms, 45 k-points, further k-points of its own for the field's response): 37 s on 16 vCPUs (Intel Xeon).", "pydefect, finite-size charge corrections, 10 runs: 2 to 3 s each on 4 vCPUs (AMD EPYC), summing to 25 s.", "Its runs, timed or not, include those on the perfect crystal, and the semilocal search for the defect's structures."]}}